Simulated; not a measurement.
{"formula": "GaAlO3", "space_group": "Pna2_1", "property": "point defect", "of": {"defect": "interstitial Al"}, "method": {"name": "DD-RSH-CAM supercell at one k-point, with the atoms held where r²SCAN left them after a search in PBEsol, and corrected for its size", "program": "VASP 6.6.1, with our DFT code for the band gap and the permittivities, and pydefect 0.10.1 for the correction"}, "notes": ["Charges from +3 to +1 were calculated, in a supercell of 80 atoms whose images lie 9.8 Å apart. There, at one mean-value k-point, away from Γ, VASP relaxed nine defect structures with PBEsol, and then, with r²SCAN, the best at each charge that the defect held. A relaxation stops, often at its first step in the second functional, once it is predicted to gain under 4 meV more in the first or 8 meV in the second, and that gain is counted. One that runs out of steps may have up to 50 meV left. The size correction (after Kumagai and Oba) uses a static permittivity of 13.6 to 15.5 by axis.", "Only its likeliest places were calculated, so a lower one may have been missed. Only the nearest neighbours are listed, so longer bonds may be left out.", "In our tests on nine oxides of Zn, Cd or main-group metals, DD-RSH-CAM's gap was always wider than the measured one, by 0.7 eV on average. So this gap may be too wide, and levels may lie nearer one edge or both than is given.", "The remaining notes are on the crystal's structure and ground state.", "The gap in r²SCAN is typically 20 to 30% too narrow, by our tests."], "caution": "Some of these results are doubtful; see the notes after them.", "structure": {"cell": {"a": 4.94, "b": 8.513, "c": 9.063}, "sites": [["Ga", "4a", 0.1811, 0.1495, 0], ["Ga", "4a", 0.1848, 0.8421, 0.1862], ["Al", "4a", 0.1787, 0.4659, 0.2016], ["Al", "4a", 0.1888, 0.1576, 0.4093], ["O", "4a", 0.0175, 0.6793, 0.0592], ["O", "4a", 0.0301, 0.3359, 0.0597], ["O", "4a", 0.0372, 0.0126, 0.5605], ["O", "4a", 0.1491, 0.8308, 0.8223], ["O", "4a", 0.1511, 0.5073, 0.7909], ["O", "4a", 0.1685, 0.155, 0.7954]], "relaxed_in": "r²SCAN", "starting_structure": "a calculated one from the Materials Project"}, "values": {"host_band_gap_eV": 7.0, "stable_charges": null, "transition_levels": [{"charges": "+3/+1", "above_valence_band_eV": null, "below_conduction_band_eV": null}, {"charges": "+1/0", "above_valence_band_eV": null, "below_conduction_band_eV": null}]}, "ground_state": {"method": "r²SCAN", "program": "our DFT code", "energy_above_hull_meV_per_atom": 30, "magnetic_order": "none"}, "notes_on_the_results": {"notes": ["VASP then ran DD-RSH-CAM on three of the defect's structures and on the perfect cell, with the atoms held. Those are the states that were stable in r²SCAN or might become so, and the hybrid hasn't tested any other charge. The valence-band top is the perfect cell's highest level, moved by r²SCAN's step from its k-point to the true top, and the gap of 7.0 eV is DD-RSH-CAM's by our DFT code. DD-RSH-CAM's share of exact exchange falls from 100% at short range to 29% at long range, which is the inverse of the crystal's electronic permittivity, and is half way between at 0.3 Å.", "As the Fermi level rises through the gap, the defect's charge seems to go from +3 to +1, then 0. (+3/+1) isn't settled: at a charge of +2, the search for a trapped electron found only one that has at most a quarter of its orbital on any one atom, and whose depth this method can't give. Such a carrier can still be a small polaron that one atom shares with its neighbours. By r²SCAN or r²SCAN+rVV10, with the self-interaction taken out, most that we examined had over two thirds of their orbital on seven atoms. Whatever that state's energy, the charges +3 and +1 cross 6.54 eV above the valence-band top and 0.46 eV below the conduction-band bottom. The charge of +1 may not be stable at all, since the state at a charge of +2 may lie lower. (+1/0) is shallow: no supercell had that charge, and a hydrogen-like model with a calculated band mass of 0.35 free-electron masses binds it by roughly 0.023 eV. No negative state was found to be stable in the gap.", "Counting from the valence-band top, the study from r²SCAN's energies, in HSE06's gap of 5.3 eV, has (+3/+2) not settled; (+2/+1) not settled; (+1/0) shallow, about 0.023 eV from the conduction-band bottom by a hydrogen-like model. Not all of that study's levels are settled.", "At a charge of +3, it has 6 O at 1.87 to 2.01 Å, and 2 Ga atoms have moved 1.3 Å away from it. At a charge of +1, it has 6 O at 1.77 to 2.05 Å, and 2 Ga atoms have moved 1.0 to 1.2 Å away from it.", "In DD-RSH-CAM some of the charge is in a band at a charge of +2, so that state is left out.", "No run was made at a charge of 0, so a deeper state there isn't ruled out. No run was made at a negative charge, since the search stops where PBEsol shows no level of the defect's own for more electrons, so such a state isn't ruled out.", "These further numbers aren't settled. A state at a charge of +2 isn't counted, since some of the charge is in a band. If it is counted, then by DD-RSH-CAM's own states, at +3, +2 and +1, the metastable (+3/+2) lies 0.41 eV below the conduction-band bottom. The energy of an electron in a wide orbital depends on the cell. At its one k-point, the perfect crystal's lowest empty level lies 0.86 eV above the conduction-band bottom, and the electron gains up to 0.57 eV by exchange with itself.", "Another form of this crystal is 3 meV per atom lower, so this one may be unstable to a distortion that this supercell can't hold."], "on_the_method": {"known_error": "This sort of defect wasn't checked systematically, but donors' levels deeper than 0.1 eV were 0.4 eV from measured ones on average, and anion vacancies' 0.2 eV."}}, "run_times": {"this_property": ["Our DFT code, r²SCAN DFPT permittivity and Born charges with their ground state (40 atoms, 24 k-points, further k-points of its own for the field's response): 35 s on 16 vCPUs (AMD EPYC).", "Our DFT code, RPA@r²SCAN dielectric matrix at one q-point with its ground state (40 atoms, 2 k-points, 1,590 empty bands, 150 eV screening cutoff): 63 s on 16 vCPUs (AMD EPYC).", "Our DFT code, DD-RSH-CAM single point (40 atoms, 16 k-points): 3.3 min on 16 vCPUs (AMD EPYC).", "Our DFT code, DD-RSH-CAM's screened stand-in single point with band energies (40 atoms, 16 k-points, bands at 1 k-point): 2.8 min on 16 vCPUs (AMD EPYC).", "Our DFT code, r²SCAN single point (40 atoms, 24 k-points): 20 s on 4 vCPUs (AMD EPYC).", "Our DFT code, HSE06 single point with band energies (40 atoms, 16 k-points, bands at 1 k-point): 2.2 min on 16 vCPUs (AMD EPYC).", "Our DFT code, r²SCAN single point with band energies (40 atoms, 54 k-points, bands at 4 k-points): 14 s on 16 vCPUs (AMD EPYC).", "Our DFT code, r²SCAN DFPT Γ-point phonons, permittivity and Born charges with their ground state (40 atoms, 24 k-points, further k-points of its own for the field's response): 2.5 min on 16 vCPUs (AMD EPYC).", "pydefect, finite-size charge corrections, 18 runs: 2 to 4 s each on 4 vCPUs, summing to 42 s.", "Its runs, timed or not, include those on the perfect crystal, and the semilocal search for the defect's structures."]}}